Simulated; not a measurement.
{"material": "amorphous Sb₃₇Te₅₅Se₈", "family": "selector and phase-change alloys", "design": {"base": "Te", "second": "Sb", "second_percent": 37, "third": "Se", "third_percent": 8, "fourth": null, "fourth_percent": 0}, "nominal_atomic_percent": {"Sb": 37.0, "Se": 8.0, "Te": 55.0}, "method": "One cell of this glass, which learned potentials quenched from the melt and DFT then relaxed. One cell's values scatter about the glass's. The melts were cooled under a load, which was chosen to bring six trial glasses near their measured densities. So fast a quench leaves more disorder than a real glass has, and the composition may really crystallise or unmix. VASP then calculated the cells in r²SCAN+rVV10 at one k-point, without spin. A learned potential proposes how the ions follow a strain or a field, and directions in which it slides are pinned. That can leave one cell's modulus a fifth too high. The moduli are Voigt's averages, an upper bound. Neighbours are counted within 0.4 Å of the sum of their covalent radii but not across four-membered rings, and their means are over the atoms. The mean bond length averages each kind of bond's median. The formation energy is from the elements' crystals and molecules, with no correction. The electrons' responses are plain r²SCAN's. The spectrum is of independent electrons on a finer mesh, with the empty bands raised by HSE06's shift. Tauc's line is fitted where α is 100,000 to 400,000 per cm. The index is at 1550 nm, from that spectrum alone. The index leaves out the defects' absorption, below the Tauc gap or under 0.25 eV in r²SCAN. A nearly gapless cell's index can be a fifth from the others'.", "check_against_measurements": {"summary": "Against measurements on chalcogenide films and glasses, this method's mean error, and its root-mean-square error in a change, were: density 3% low and 4% (32 cases, and 1 with no value); Young's modulus 14% low and 20% (32 cases); index 7% high and 11% (18 cases); dielectric constant κ 4% high and 24% (8 cases, and 2 with no value); Tauc gap 22% low and 29% (27 cases). Over amorphous materials of all sorts, they were 1% high and 2% for 50 bond lengths, and 1% high and 13% for 53 coordination numbers. Between like materials the Tauc gap did no better than predicting no change. There were too few cases to judge dielectric constant κ. No formation energy or thermal conductivity was compared.", "properties": {"density": {"bar": "met", "least_change_taken_as_resolved": "10%"}, "Young's modulus": {"bar": "missed, with an error in a change of 20%, against a bar of 13% and 44% for predicting no change", "least_change_taken_as_resolved": "22%"}, "refractive index": {"bar": "missed, with an error in a change of 11%, against a bar of 3.5% and 22% for predicting no change", "least_change_taken_as_resolved": "13%"}, "mean bond length": {"bar": "missed, with an error in a change of 2.7% among films, against a bar of 2% and 22% for predicting no change", "least_change_taken_as_resolved": "4%"}, "mean coordination number": {"bar": "missed, with an error in a change of 13% (15% among films), against a bar of 10% and 69% for predicting no change", "least_change_taken_as_resolved": "17%"}}, "failed": {"Tauc gap, between like materials": "an error in a change of 29%, against a bar of 9% and 24% for predicting no change"}}, "atoms_in_the_cell": {"Sb": 36, "Se": 8, "Te": 54}, "density_g_per_cm3": 5.827, "youngs_modulus_gpa": 20.268, "mean_coordination": 2.735, "mean_bond_length_angstrom": 2.9, "formation_energy_ev_per_atom": -0.026, "bulk_modulus_gpa": 19.535, "shear_modulus_gpa": 7.636, "failures": [], "structure_from_the_learned_potential": {"cubic_cell_side_angstrom": 14.885, "positions_angstrom": {"Sb": [[10.3, 10.605, 14.271], [11.061, 7.619, 2.476], [13.221, 14.234, 6.854], [0.9, 5.944, 1.339], [11.38, 13.711, 3.17], [6.225, 4.704, 2.318], [12.775, 14.365, 14.201], [0.869, 5.118, 6.198], [3.268, 10.186, 1.952], [13.277, 3.264, 14.308], [2.547, 0.121, 5.79], [7.832, 2.836, 10.287], [5.116, 10.332, 7.946], [12.105, 6.3, 7.755], [12.767, 2.701, 9.641], [8.83, 10.06, 8.944], [13.74, 2.185, 3.225], [5.877, 12.211, 14.324], [7.278, 8.426, 1.413], [8.342, 12.539, 5.963], [0.006, 14.411, 10.502], [4.033, 5.407, 13.338], [8.632, 1.508, 0.058], [4.963, 14.065, 2.96], [7.238, 1.481, 5.526], [3.901, 3.645, 7.562], [6.122, 6.014, 10.313], [13.369, 6.823, 11.779], [2.057, 13.237, 14.57], [2.772, 7.907, 9.861], [9.017, 6.681, 13.09], [14.665, 10.343, 9.803], [2.784, 1.994, 11.866], [8.257, 5.58, 5.929], [11.955, 2.953, 5.485], [0.37, 10.788, 5.667]], "Se": [[6.593, 10.688, 10.081], [6.472, 3.515, 7.809], [9.659, 12.447, 8.178], [9.53, 9.777, 2.141], [13.317, 5.742, 5.459], [6.524, 4.714, 12.952], [2.049, 12.389, 2.425], [0.024, 1.879, 11.637]], "Te": [[11.124, 4.512, 12.65], [2.834, 10.793, 9.956], [14.371, 12.522, 12.569], [8.864, 7.018, 10.238], [5.999, 1.707, 12.207], [3.128, 9.407, 4.995], [14.352, 5.473, 9.422], [3.087, 1.064, 8.379], [2.896, 13.953, 11.739], [7.414, 9.865, 6.145], [7.723, 14.784, 3.111], [11.187, 1.613, 1.307], [8.826, 3.565, 4.063], [8.719, 13.574, 14.669], [4.632, 2.021, 4.488], [12.566, 11.403, 6.856], [5.855, 13.853, 11.429], [10.487, 3.927, 8.171], [6.263, 14.018, 7.476], [13.414, 9.221, 3.129], [1.369, 3.281, 4.05], [8.642, 0.476, 9.007], [3.044, 2.85, 14.573], [8.653, 5.86, 1.269], [10.979, 11.166, 4.611], [5.941, 6.422, 4.496], [1.017, 12.919, 7.509], [14.234, 2.316, 7.194], [10.635, 11.083, 11.25], [11.469, 8.006, 14.106], [4.633, 14.721, 0.115], [0.165, 0.762, 0.44], [7.58, 9.293, 13.615], [0.592, 8.717, 12.005], [14.073, 14.083, 3.984], [10.258, 7.53, 5.276], [2.181, 6.832, 4.248], [12.695, 12.027, 0.898], [0.219, 8.613, 7.546], [0.182, 8.648, 0.947], [3.157, 4.684, 10.163], [4.803, 8.011, 11.867], [4.972, 7.468, 7.89], [0.441, 5.187, 13.331], [4.408, 6.641, 1.006], [3.36, 10.692, 13.848], [8.844, 13.948, 11.654], [9.957, 1.841, 12.342], [12.009, 8.99, 10.004], [13.113, 4.89, 1.801], [10.611, 0.353, 5.704], [12.121, 14.69, 9.756], [5.959, 11.314, 2.295], [4.343, 12.79, 5.683]]}}, "structure_relaxed_by_dft": {"cubic_cell_side_angstrom": 15.026, "positions_angstrom": {"Sb": [[10.251, 10.71, 14.53], [11.195, 7.723, 2.396], [13.35, 14.43, 6.847], [0.787, 6.013, 1.072], [11.513, 13.904, 3.223], [6.317, 4.705, 2.416], [12.913, 14.37, 14.288], [1.074, 5.32, 6.101], [3.393, 10.297, 2.094], [13.26, 3.234, 14.404], [2.56, 0.047, 5.949], [7.866, 2.732, 10.447], [5.239, 10.546, 8.199], [12.272, 6.385, 7.772], [12.925, 2.774, 9.622], [8.946, 10.232, 9.054], [13.967, 2.256, 3.226], [5.933, 12.286, 14.505], [7.285, 8.408, 1.495], [8.386, 12.708, 6.051], [0.015, 14.52, 10.551], [4.186, 5.371, 13.494], [8.717, 1.499, 0.099], [5.033, 14.212, 3.028], [7.173, 1.543, 5.606], [3.988, 3.617, 7.641], [6.267, 6.098, 10.337], [13.479, 6.852, 11.9], [2.037, 13.287, 14.945], [2.825, 7.972, 9.936], [9.075, 6.786, 13.211], [14.699, 10.377, 9.849], [2.786, 1.92, 11.968], [8.248, 5.749, 5.993], [12.214, 3.037, 5.494], [0.375, 10.909, 5.655]], "Se": [[6.764, 10.841, 10.316], [6.568, 3.484, 7.859], [9.809, 12.597, 8.204], [9.563, 9.843, 2.132], [13.553, 5.755, 5.525], [6.664, 4.742, 13.014], [2.099, 12.45, 2.618], [0.024, 1.835, 11.704]], "Te": [[11.171, 4.469, 12.77], [2.846, 10.822, 10.057], [14.402, 12.614, 12.586], [9.056, 7.193, 10.39], [6.024, 1.631, 12.367], [3.217, 9.627, 5.288], [14.486, 5.546, 9.514], [3.078, 1.081, 8.518], [2.851, 14.095, 12.058], [7.452, 10.055, 6.228], [7.762, 0.045, 3.087], [11.279, 1.755, 1.308], [8.792, 3.631, 4.232], [8.795, 13.693, 14.835], [4.562, 2.016, 4.549], [12.689, 11.559, 6.808], [5.882, 13.922, 11.62], [10.651, 3.99, 8.27], [6.322, 14.146, 7.671], [13.687, 9.057, 3.157], [1.416, 3.533, 3.895], [8.692, 0.354, 9.179], [3.052, 2.814, 14.679], [8.706, 5.908, 1.345], [11.064, 11.362, 4.59], [5.943, 6.531, 4.503], [0.946, 12.999, 7.574], [14.441, 2.362, 7.189], [10.671, 11.191, 11.36], [11.543, 8.187, 14.166], [4.582, 14.784, 0.166], [0.192, 0.658, 0.329], [7.533, 9.302, 13.838], [0.579, 8.767, 12.036], [14.246, 14.285, 3.9], [10.395, 7.546, 5.251], [2.133, 7.249, 4.258], [12.729, 12.042, 0.857], [0.148, 8.698, 7.563], [0.072, 8.761, 0.798], [3.434, 4.712, 10.201], [4.876, 8.01, 11.945], [5.099, 7.654, 8.019], [0.459, 5.154, 13.364], [4.5, 6.603, 1.044], [3.467, 10.714, 14.148], [8.843, 13.998, 11.842], [10.011, 1.764, 12.45], [12.09, 9.062, 10.156], [13.16, 4.962, 1.649], [10.759, 0.439, 5.687], [12.272, 14.889, 9.684], [6.058, 11.472, 2.381], [4.437, 12.952, 5.794]]}}, "run_times": ["melt and quench on a learned NEP in LAMMPS, and an anneal on PET-MAD-S 1.6, 6 runs (98 to 102 atoms): 841 to 1,329 s each on 4 vCPUs (AMD EPYC, Intel Xeon).", "r²SCAN+rVV10 relaxation in VASP, 5 runs (98 to 102 atoms): 734 to 1,727 s each on 16 vCPUs (AMD EPYC).", "a step, with no result, 3 runs: 110 to 244 s each on 16 vCPUs (AMD EPYC).", "r²SCAN+rVV10 elastic constants in VASP, 5 runs (98 to 102 atoms): 939 to 2,364 s each on 16 vCPUs (AMD EPYC, Intel Xeon).", "HSE06 levels in VASP, 3 runs (98 to 102 atoms): 151 to 361 s each on 16 vCPUs (AMD EPYC, Intel Xeon).", "r²SCAN optical spectrum in VASP, 3 runs (98 to 102 atoms): 777 to 943 s each on 16 vCPUs (AMD EPYC)."]}